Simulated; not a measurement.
{"step": "CH3C(N)NC(CH2)O* → CH3C(N)NC(CH)O* + H*", "face": "Cu(111)", "about": "Part of a network of reactions for the thermal atomic layer deposition of Cu on itself. The slab was cut from the crystal at rev-vdW-DF2's lattice (a = 3.608 Å), and is 6.2 Å thick, with its lowest 50% of atoms held. In rev-vdW-DF2's tests of this slab with Cl, CO and an adatom, a finer k-mesh than the energies' moved an energy of adsorption by up to 0.02 eV (1.4%), a wider cell (where the site was the same) by 0.03 eV (2.2%), and more held layers by 0.04 eV (3.0%), where the percentages are of those energies' mean size.", "method": "Plane-wave PAW DFT in our DFT code. rev-vdW-DF2 made the structures and vibrations, from starts that learned potentials proposed, and r²SCAN+rVV10, optB88-vdW and RPBE are single points on those structures. optB88-vdW is close kin to rev-vdW-DF2, so their agreement shows little, and RPBE has no dispersion, so it binds large fragments too weakly. A star marks what is adsorbed. Each fragment is alone in its cell on a clean face, where a film that grows is crowded and rough. Energies are electronic, with no zero-point energy unless they say so. The slab is Cu64, with its lowest 32 atoms held, in a cell of 0.90 nm² by 25 Å, with a dipole correction. Its k-mesh is 2×2 shifted for structures and 4×4 shifted for energies, which are extrapolated from a Gaussian smearing of 0.2 eV. Each energy had a search for lower electronic states. rev-vdW-DF2's also tested for a magnet, and the other methods have spin only where it found one. Wavenumbers are with the slab held still, so by the reduced mass the stretch of a bond to one of its atoms is too low, by up to about half where that atom is much the lighter. Reactants and products are each at their lowest found, and apart, from runs that aren't among those timed here. Atoms count as bonded within 1.22 times the sum of their covalent radii plus 0.1 Å, and hollows of different stacking aren't told apart.", "search": "The learned potential PET-MAD began 18 scans and 40 guesses with the bonds half made, and refined the lowest, which it also tried at 24 other places. Another learned potential climbed from 32 copies of the lowest tops. DFT tried 3 of the lowest paths, and a lower one may exist. Moves between sites and conformers are taken to be faster than the step. One calculator jumped between all these structures, which is the likely cause of any warning on its trajectory's energy.", "known_errors": ["Against 15 barriers of small molecules on Ru, Rh, Ir and NiAl, derived from measurements (three are those of functionals that match molecular beams, one of them RPBE), the mean absolute error was 0.41 eV (46% of the mean size) in rev-vdW-DF2, 0.50 (55%) in r²SCAN+rVV10, 0.35 (39%) in optB88-vdW and 0.16 (18%) in RPBE. On average rev-vdW-DF2 put the 7 from the gas 0.56 eV (77%) too low, the 5 splittings on the surface 0.29 eV (31%) too low and the 3 recombinations 0.28 eV (22%) too high. In rev-vdW-DF2, 29 differences between them of over 0.2 eV (0.87 on average) were 58% off, and 86% had the right sign. So rev-vdW-DF2 missed our pass mark (0.2 eV and 25%, with differences under 50% off and 85% right in sign). RPBE met it. Trends between faces are barely tested. No measured case had a halogen, a precursor or a large ligand, or was on Mo or a silicide.", "A random 162 steps were searched again on PET-MAD alone, about three times as hard and from another seed. In rev-vdW-DF2 its top was over 0.1 eV lower (about 14% of a typical barrier) in 24, and that much higher in 11. Only 10 of the lower ones were converged saddles that lead to the products, and those were at most 0.5 eV lower.", "As a test of the program alone, VASP made r²SCAN+rVV10 single points on the same structures for 1099 steps of smaller fragments without spin. Its barriers differed from our DFT code's by a mean 0.004 eV (0.6% of their mean size), and by at most 0.03."], "outcome": "The top is a saddle that was converged on DFT's forces, with a negative curvature along its mode. DFT relaxations from its two sides gave the structures before and after it. Those could stop at 0.05 eV/Å, so either may be a shelf and no true minimum.", "top_above_the_reactants_eV": {"rev-vdW-DF2": 1.34, "r²SCAN+rVV10": 1.35, "optB88-vdW": 1.46, "RPBE": 1.37, "range": "0.12 eV, 9% of their mean size (0.12 eV without RPBE)"}, "reaction_energy_eV": {"rev-vdW-DF2": 0.79, "r²SCAN+rVV10": 0.7, "optB88-vdW": 0.89, "RPBE": 0.83, "range": "0.19 eV, 24% of their mean size (0.19 eV without RPBE)", "signs": "agree"}, "rates": {"about": "By transition-state theory, at kT/h over the highest in free energy of the top and the two sides, with no tunnelling, diffusion or count of equivalent paths. Where two fragments meet, a constant is per site, and is to be multiplied by both coverages. The adsorbate's atoms vibrate harmonically on a rigid slab, with imaginary modes and those under 50 cm⁻¹ raised to that, which understates the entropy of what is loosely bound.", "°C": [200, 300, 400], "forward": {"rev-vdW-DF2_zero_point_change_to_the_top_eV": -0.19, "rev-vdW-DF2_prefactor_over_the_top_at_300_°C_per_s": "7.6e+12", "log10_rate_constant_per_s": {"rev-vdW-DF2": [0.5, 2.7, 4.3], "r²SCAN+rVV10": [0.4, 2.7, 4.3], "optB88-vdW": [-0.7, 1.8, 3.5], "RPBE": [0.2, 2.5, 4.1], "range": [1.2, 0.9, 0.8], "range_without_RPBE": [1.2, 0.9, 0.8]}}, "backward": {"rev-vdW-DF2_zero_point_change_to_the_top_eV": -0.03, "rev-vdW-DF2_prefactor_over_the_top_at_300_°C_per_s": "1.0e+13", "log10_rate_constant_per_s": {"rev-vdW-DF2": [7.4, 8.4, 9.1], "r²SCAN+rVV10": [6.3, 7.6, 8.4], "optB88-vdW": [7.2, 8.3, 9.0], "RPBE": [7.5, 8.5, 9.2], "range": [1.2, 0.9, 0.8], "range_without_RPBE": [1.1, 0.8, 0.7]}}}, "in_rev-vdW-DF2": {"apart": {"CH3C(N)NC(CH2)O*": "C to 1 Cu; O to 1 Cu; N to 3 Cu", "CH3C(N)NC(CH)O*": "C to 3 Cu; N to 1 Cu; C to 1 Cu; N to 3 Cu", "H*": "H to 3 Cu"}, "along_the_path": {"before": {"eV_against_the_top_on_the_structures_mesh": -1.08, "parting_C1–H2_Å": 1.11, "bonded": "C to 1 Cu; N to 1 Cu; N to 3 Cu"}, "top": {"eV_against_the_top_on_the_structures_mesh": 0.0, "parting_C1–H2_Å": 1.82, "bonded": "C to 2 Cu; H to 1 Cu; N to 1 Cu; C to 1 Cu; N to 3 Cu"}, "after": {"eV_against_the_top_on_the_structures_mesh": -0.12, "parting_C1–H2_Å": 2.43, "bonded": "C to 2 Cu; H to 3 Cu; N to 1 Cu; N to 3 Cu"}}, "at_the_top": {"bonds_to_the_slab_Å": {"C1–Cu(s)": [1.99, 2.13], "H2–Cu(s)": [1.64], "N6–Cu(s)": [2.01], "C7–Cu(s)": [2.35], "N12–Cu(s)": [1.93, 1.95, 2.1]}, "own_bonds_Å": {"C1–C4": 1.49, "C4–O5": 1.23, "C4–N6": 1.42, "N6–C7": 1.37, "C7–C8": 1.5, "C7–N12": 1.34}, "bader_charge_e": -1.42, "bader_charges_e": {"C1": -0.38, "C4": 1.28, "O5": -1.09, "N6": -1.1, "C7": 0.93, "C8": 0.03, "N12": -1.17}, "work_function_eV": {"clean": 5.02, "with_it": 5.27}, "d_band_centre_of_the_bonded_atoms_when_clean_eV": -2.44, "largest_move_of_a_slab_atom_Å": 0.22, "wavenumbers_cm-1": "786i 62 81 113 150 166 231 247 261 282 308 439 501 519 551 605 680 701 818 848 980 990 1003 1076 1143 1242 1314 1344 1349 1414 1421 1611 2961 3011 3021 3057", "structure_Å": "C1 0.00 0.00 1.69; H2 1.61 -0.62 1.11; H3 0.61 0.66 2.32; C4 -0.65 -1.04 2.53; O5 -0.57 -1.05 3.76; N6 -1.38 -1.99 1.78; C7 -1.50 -3.31 2.13; C8 -0.83 -3.87 3.36; H9 0.21 -3.52 3.44; H10 -1.35 -3.52 4.26; H11 -0.87 -4.97 3.31; N12 -2.18 -4.11 1.31; Cu(s) 0.53 -1.24 0.04; Cu(s) -0.84 0.93 0.15; Cu(s) -2.11 -1.30 0.04; Cu(s) -0.71 -3.51 -0.07; Cu(s) -3.45 -3.47 0.00; Cu(s) -2.06 -5.73 0.22"}}, "run_times": ["a search for a fragment's poses with the learned potential PET-MAD (76 atoms): 659 s on 16 vCPUs (AMD EPYC).", "a search for a step's saddles with the learned potential PET-MAD (76 atoms): 1,414 s on 16 vCPUs (AMD EPYC).", "rev-vdW-DF2 search for a saddle and its ends in our DFT code, with the learned potential PET-MAD choosing the steps (76 atoms): 1,794 s on 16 vCPUs (Intel Xeon).", "rev-vdW-DF2 relaxation of a slab in our DFT code (64 atoms): 33 s on 16 vCPUs (AMD EPYC).", "rev-vdW-DF2 single point on a slab in our DFT code, with a search for lower electronic states, 3 runs (64 to 76 atoms): 22 to 399 s each on 16 vCPUs (AMD EPYC).", "r²SCAN+rVV10 single point on a slab in our DFT code, with a search for lower electronic states, 2 runs (64 to 76 atoms): 210 to 512 s each on 16 vCPUs (AMD EPYC, Intel Xeon).", "optB88-vdW single point on a slab in our DFT code, with a search for lower electronic states, 2 runs (64 to 76 atoms): 73 to 77 s each on 16 vCPUs (AMD EPYC, Intel Xeon).", "RPBE single point on a slab in our DFT code, with a search for lower electronic states, 2 runs (64 to 76 atoms): 50 to 75 s each on 16 vCPUs (AMD EPYC).", "searches for saddles and their ends with a learned potential, and not DFT (76 atoms): 19 s on one shared H100.", "rev-vdW-DF2 force constants of an adsorbate by finite differences in our DFT code, 2 runs (76 atoms): 680 to 841 s each on 16 vCPUs (AMD EPYC, Intel Xeon)."]}